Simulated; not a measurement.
{"formula": "CeBe13", "space_group": "Fm-3c", "property": "magnetic moments under pressure", "method": {"name": "r²SCAN, from cells of slightly less and more volume with the shape and atoms relaxed, at 0 K", "program": "dft", "known_error": "In our tests of r²SCAN on three strongly magnetic metals, the net moment's fall with pressure was within 12% of the measured one in two of them, but three times too small in YFe₂, and in 29 crystals whose d ln m/d ln V was 1 or more, another meta-GGA found no magnetic order in half, and typically differed by a factor of two in the rest."}, "notes": ["The remaining notes are on the crystal's structure and ground state.", "r²SCAN leaves the 4f electron of trivalent Ce at the Fermi level, which can make an insulator a metal. A partly filled 4f shell has several states in r²SCAN, and a calculation can end in one that is up to 0.1 eV per atom above the lowest.", "r²SCAN can give a metal moments that are too large, or that the real one lacks, and can choose the wrong order."], "caution": "Some of these results are doubtful; see the notes after them.", "values": {"log_moment_slope_with_log_volume": 2.41, "hydrostatic_bulk_modulus_GPa": 106}, "measured": ["Measured: bulk modulus 88.5 GPa (NaZn13 type)."], "structure": {"cell": {"a": 10.303}, "sites": [["Ce", "8a", 0.25, 0.25, 0.25], ["Be", "8b", 0, 0, 0], ["Be", "96i", 0, 0.1133, 0.1756]], "relaxed_in": "r²SCAN", "starting_structure": "a measured one from the Crystallography Open Database"}, "ground_state": {"method": "r²SCAN", "program": "dft", "energy_above_hull_meV_per_atom": 0, "magnetic_order": "ferromagnetic", "kind_of_order_is_decided_in_this_method": false}, "notes_on_the_results": {"notes": ["With 2% less and more volume (steps of 0.02 in ln V), and the shape and atoms relaxed, in the same magnetic order, the pressure changes by +2.19 and −2.04 GPa, which is a bulk modulus of 106 GPa.", "The integral of the spin density's size, which is 0.06 μB per atom, changes by −5.04% when squeezed and by +4.61% when stretched, so d ln m/d ln V is 2.41. The net moment changes by −0.043 and +0.039 μB per formula unit.", "Its elastic constants didn't settle whether the structure is mechanically stable, and these results are for it with its symmetry kept.", "The remaining notes are on the crystal's structure and ground state.", "The magnetic order is undecided, since the lowest states are too close to rank with confidence."]}, "run_times": {"this_property": ["r²SCAN relaxation in a fixed cell, 5 runs (56 atoms, 245 k-points, spin-polarised): from 2.0 min (1 step) to 3.1 min (3 steps) on 16 vCPUs (AMD EPYC), summing to 13 min."]}}